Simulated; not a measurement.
{"material": "amorphous Hf₆₀Al₁₉Zr₁₆Ti₅ oxide", "nominal_atomic_percent": {"Al": 6.54, "Hf": 20.65, "O": 65.58, "Ti": 1.72, "Zr": 5.51}, "how_its_cells_were_made": "The learned potential PET-MAD-S 1.6 cooled 6 melts of about 99 atoms (starting temperature 3900 to 4400 K) at 85 to 290 K/ps, with its pressure corrected to DFT's, to 45% of their starting temperature, and then to 300 K in a few ps. VASP, in r²SCAN+rVV10 without spin, then relaxed each glass's atoms and volume at 0 K. Springs kept the hot anions from pairing. So fast a quench leaves more disorder than a real glass has, and the composition may really crystallise or unmix.", "cell": "Number 3 of 6. One cell's values scatter about the glass's.", "atoms_in_the_cell": {"Al": 8, "Hf": 21, "O": 66, "Ti": 1, "Zr": 5}, "structure": {"method": "A learned potential's quench, last relaxed in r²SCAN+rVV10 by our DFT code.", "cubic_cell_side_angstrom": 10.564, "positions_angstrom": {"Al": [[6.71, 3.29, 0.7], [3.93, 8.41, 6.02], [5.85, 1.9, 2.91], [7.93, 7.46, 3.33], [1.08, 7.09, 10.46], [9.92, 2.84, 1.93], [9.77, 5.8, 6.46], [5.78, 9.64, 4.06]], "Hf": [[6.39, 6.98, 0.05], [9.52, 10.4, 7.34], [4.54, 3.13, 5.71], [2.33, 5.6, 5.42], [1.57, 3.99, 8.32], [3.51, 5.37, 0.35], [8.94, 8.98, 0.96], [3.74, 9.12, 9.64], [8.54, 0.38, 4.31], [5.96, 10.15, 7.41], [5.92, 4.61, 8.39], [9.46, 1.52, 9.94], [1.44, 8.33, 7.29], [0.44, 5.65, 2.45], [4.14, 1.8, 10.52], [2.58, 3.11, 2.88], [3.49, 7.77, 2.66], [1.53, 10.45, 1.13], [9.05, 4.9, 9.83], [6.33, 6.8, 5.73], [7.86, 4.13, 3.85]], "O": [[5.59, 8.59, 9.84], [9.72, 5.97, 8.27], [3.73, 3.66, 1.26], [6.94, 6.43, 8.51], [9.6, 9.55, 5.4], [6.55, 3.5, 2.47], [4.3, 9.62, 3.12], [6.71, 0.45, 3.42], [1.95, 5.46, 9.62], [4.55, 7.37, 4.57], [7.19, 5.99, 3.98], [9.44, 1.51, 5.9], [5.73, 2.69, 7.33], [1.0, 10.27, 6.81], [4.82, 10.03, 5.51], [7.84, 3.96, 8.3], [7.34, 7.87, 1.75], [2.84, 2.66, 9.1], [3.4, 1.45, 6.21], [9.23, 2.2, 3.5], [2.11, 6.52, 1.33], [7.74, 9.29, 7.9], [9.0, 4.2, 5.66], [0.42, 7.11, 5.85], [2.37, 9.02, 5.23], [0.26, 0.53, 8.95], [5.67, 5.05, 6.36], [4.89, 0.43, 8.98], [0.03, 1.3, 1.16], [3.58, 4.39, 4.25], [0.35, 8.69, 0.65], [4.33, 1.96, 3.83], [8.35, 1.32, 8.27], [5.76, 1.63, 1.15], [7.17, 5.03, 0.2], [1.6, 1.84, 4.21], [1.04, 4.46, 4.09], [1.83, 6.93, 3.68], [8.54, 2.96, 0.59], [0.73, 4.77, 6.55], [6.65, 2.85, 4.91], [5.49, 3.29, 9.91], [7.08, 8.54, 4.44], [10.1, 8.52, 8.05], [5.5, 8.19, 6.95], [1.06, 2.35, 7.1], [9.7, 7.11, 3.28], [9.31, 9.65, 2.9], [3.29, 9.47, 7.61], [4.77, 5.9, 9.53], [2.64, 0.27, 9.96], [0.97, 3.7, 1.75], [9.29, 4.52, 2.52], [2.01, 7.98, 9.23], [1.55, 9.83, 3.08], [2.95, 7.01, 6.7], [10.31, 6.01, 0.49], [10.4, 3.45, 9.37], [8.39, 7.56, 10.1], [8.29, 6.84, 6.34], [2.85, 1.34, 1.72], [8.39, 10.54, 0.07], [7.23, 0.47, 6.1], [3.09, 8.93, 0.99], [4.73, 6.66, 1.5], [3.17, 4.23, 6.82]], "Ti": [[8.42, 7.58, 8.2]], "Zr": [[0.27, 2.93, 5.38], [7.69, 2.57, 6.78], [2.27, 0.88, 7.89], [0.35, 8.56, 4.2], [3.03, 0.27, 4.39]]}}, "density": {"method": "The volume that VASP's r²SCAN+rVV10 gave after the learned potential's quench.", "known_error": "It was 4% from the measured density (root mean square) in 45 oxide glasses and dense films.", "g_per_cm3": 7.78}, "thermal_conductivity": {"method": "Calculated by the harmonic theory of Allen and Feldman, in r²SCAN+rVV10 without spin, by our plane-wave PAW DFT code. That relaxed the cell's atoms again at its volume, to 0.003 eV/Å, and found its force constants by perturbation theory, at 500 eV and Γ. They were interpolated to 4×4×4 wavevectors, with the long-ranged forces of the Born charges. A mode's diffusivity sums its couplings to the others by the heat flux, and we gave that sum's delta function a Gaussian's standard deviation of 1.2 meV, which is four spacings of the lower half of the modes. The modes have Bose–Einstein statistics, and the structure is frozen at every temperature. Anharmonicity, the long free paths of sound waves, any electrons' heat and a film's interfaces are left out.", "known_error": "It usually reads low, and it failed its check on films. For about 55 bulk oxide glasses at room temperature, it gave a median 0.8 of the measured value, and 0.65 to 1.1 for eight in ten. About a quarter of those were measured as diffusivities, which we multiplied by our own heat capacities. For 19 oxide and nitride films the median was 0.8 too, but that range was 0.5 to 1.6, and it predicted the changes between one laboratory's films no better than assuming none. In–Zn and In–Ga–Zn oxides read 0.45 to 0.75, and no oxide of Hf or Zr could be checked. Other temperatures are nearly unchecked, and the cold values can be much lower still, as Si₃N₄'s was at 100 K.", "at_300_k_w_per_m_k": 0.883, "along_x_y_and_z_at_300_k_w_per_m_k": [0.874, 0.916, 0.859], "by_temperature_w_per_m_k": {"100 K": 0.391, "150 K": 0.564, "200 K": 0.703, "250 K": 0.807, "300 K": 0.883, "400 K": 0.981, "500 K": 1.04, "600 K": 1.07}}, "dielectric_response": {"method": "Perturbation theory in r²SCAN+rVV10 by our DFT code, on a shifted 2×2×2 mesh, with the ions' part from the harmonic modes at Γ. One soft mode can dominate that part in a cell.", "known_error": "These weren't themselves checked against measurements. In 356 oxide cells both constants were a median 2% above those of a method in VASP, whose static constant erred by about 25% against measured oxides. That one was 1.6 to 1.8 times too high for five of nine films with much La or Zr, and only 0.4 to 0.6 of the four highest measured constants, those of Nb₂O₅, SrTa₂O₆, LaLuO₃ and a bismuth borate.", "electronic_dielectric_constant": 4.25, "static_dielectric_constant": 19.3, "mean_born_charges_e": {"Al": 3.06, "Hf": 4.97, "O": -2.41, "Ti": 5.11, "Zr": 5.03}}, "notes_on_the_results": {"remarks": ["1 of the 6 melts showed Bragg peaks at first, and ended amorphous only when cooled again, faster."]}, "run_times": ["r²SCAN+rVV10 relaxation, perturbation theory with a field and Allen–Feldman sums in our DFT code (101 atoms): 732 s on 16 vCPUs (AMD EPYC)."]}